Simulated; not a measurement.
{"formula": "HfRh2Sn2", "space_group": "Pmmn", "property": "Mössbauer parameters", "of": {"nucleus": "119Sn"}, "method": {"name": "r²SCAN", "program": "dft", "known_error": "In our tests its isomer shifts missed 27 measured ones by 0.12 mm/s on average, and its splittings were typically a quarter off, and too large for tin(II)."}, "notes": ["The parameters are for atoms at rest. Velocities are for the γ ray of 23.87 keV. The splitting has the sign of eQVzz, for the excited level's tabulated quadrupole moment Q of −132 mb (Stone, IAEA, INDC(NDS)-0833, 2021). A site's number counts its element's sites in the structure's order.", "The isomer shift is against CaSnO₃ or SnO₂, from the density at the nucleus by a straight line that is fitted to the measured shifts of 27 sites. How well it ranks similar crystals hasn't been tested.", "Spin–orbit coupling is left out, which can move the gradients at and beside Hf and Sn. In our tests it moved some heavy elements' by next to nothing, and Bi's in Bi₂Se₃ by over half."], "values": {"sites": {"Sn1": {"isomer_shift_mm_per_s": 1.85, "quadrupole_splitting_mm_per_s": 0.87, "Vzz_1e21_V_per_m2": -10.3, "asymmetry": 0.34, "Vzz_axis": "along c (towards a neighbouring Hf)"}, "Sn2": {"isomer_shift_mm_per_s": 1.44, "quadrupole_splitting_mm_per_s": 1.13, "Vzz_1e21_V_per_m2": -13.3, "asymmetry": 0.38, "Vzz_axis": "along a"}}, "mean_isomer_shift_mm_per_s": 1.64}, "structure": {"origin_choice": 2, "cell": {"a": 4.481, "b": 4.524, "c": 9.566}, "sites": [["Hf", "2a", 0.25, 0.25, 0.1719], ["Rh", "2b", 0.25, 0.75, 0.3255], ["Rh", "2b", 0.25, 0.75, 0.9928], ["Sn", "2a", 0.25, 0.25, 0.4977], ["Sn", "2a", 0.25, 0.25, 0.8273]], "relaxed_in": "r²SCAN", "starting_structure": "a calculated one from the Alexandria database"}, "ground_state": {"method": "r²SCAN", "program": "dft", "energy_above_hull_meV_per_atom": 21, "magnetic_order": "none"}, "notes_on_the_results": {"notes": ["By Löwdin's projections, Sn1's valence shell holds 1.40 s and 2.62 p electrons, of which the p orbital along the axis of Vzz holds 0.97 electrons, and the two across it 0.82 each on average; Sn2's valence shell holds 1.29 s and 2.87 p electrons, of which the p orbital along the axis of Vzz holds 1.05 electrons, and the two across it 0.91 each on average. These counts move charge from anions to cations, so they compare only between sites with like neighbours, and to about 0.03 electron. In our tests an imbalance of under 0.2 electron followed the gradient poorly. In a few test crystals an s electron was worth about +3.6 mm/s of shift, and a p electron −0.4."]}, "run_times": {"this_property": ["r²SCAN single point with electric field gradients, 2 runs (10 atoms): 20 s (968 k-points) and 32 s (2,028 k-points) on 16 vCPUs (AMD EPYC).", "r²SCAN single point (10 atoms, 486 k-points): 63 s on 4 vCPUs (AMD EPYC).", "Together these used 18 vCPU-minutes."]}}